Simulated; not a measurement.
{"title": "Diffusion of Zr through TaSi₂, by Ta vacancies", "series": ["Guests in TaSi₂, on the Ta site", "Zr in silicides, on a metal's site"], "method": "Plane-wave PAW DFT in our DFT code, in a neutral periodic cell of the ideal crystal, of fixed size, at 0 K, with no zero-point energy or spin–orbit coupling. The learned potentials PET-MAD-S 1.6 and PET-OMat-S 1.0 proposed starting structures, and give none of the values. r²SCAN relaxed them with quicker settings: a 2×2×2 k-mesh, a smearing of 0.2 eV, coarser grids, larger cores for a host's late metals, and plane waves that fade out around 390 eV. r²SCAN's energies are single points at those structures, on a 5×5×5 mesh (interpolated from a coarser one) with that cutoff at 390 eV and a search for lower electronic and magnetic states, and are extrapolated from a smearing of 0.1 eV to none. PBEsol, RPBE and optB86b-vdW gave single points on the coarse mesh, with spin only where r²SCAN has moments and with those structures stretched to each one's own lattice, and take r²SCAN's correction for the mesh. Tantalum has 13 valence electrons.", "search": "As the barrier was high, each potential led a search of its own. In the one that is kept, the potential found 19 forms and tried 78 paths between them. Over both, r²SCAN made 39 relaxations, screened the saddles that could matter by single points, and made 20 climbing-image elastic bands, from bent starts. No saddle's vibrations were calculated. The search allows one vacancy, within 5.9 Å of the guest, and at most one host atom on a wrong site, so it leaves out clusters of vacancies. This is diffusion through the perfect lattice, while in a real film grain boundaries are often much faster.", "definitions": "The migration barrier is the highest saddle of the lowest path found on which the guest can travel without end, over the defect's lowest form. The pair has to travel as a whole, so the vacancy must also get round the guest, or leave it and come back. A binding energy is positive where the two attract. The activation energies are the highest saddle over the lone guest on its site, with and without the cost of making the vacancy, and hold at low temperature while few guests are paired. But where a vacancy costs less than the binding energy, most guests on these sites are paired in equilibrium, so the one with equilibrium vacancies counts from the pair, and equals the migration barrier. Clusters aren't allowed for. A guest that prefers another sort of site has to pay that difference too. A removed host atom goes to a reservoir at either of two limits. Each is where the host meets that pure element (body-centred cubic Ta; diamond-cubic Si) or, if that comes first, where the other element's vacancies cost nothing. Each method has its own limits, which are named as in r²SCAN. These are outer bounds, which ignore antisites, the host's other compounds and any that the guest would form. A relaxation volume is by how much the defect would swell the crystal at a fixed shape (which the bulk modulus also assumes), and directions are on the conventional cell's three axes.", "known_errors": "Against measurements, the main method's activation energies with equilibrium vacancies, taken at a pure element's chemical potential or midway between the two and not at these records' narrower limits, were 51% off on average (2.25 eV, and at worst 101% too high, for Mo in MoSi₂) for 10 cases in TiC, ZrC, NbC, NiAl, MoSi₂, TiSi₂, CoSi₂ and TiN, and 9 were too high. That misses our mark for the values. The other functionals erred alike. The cell's size and the search's limits explain a part. The rest, which wasn't tested, is probably that real samples are off stoichiometry, and diffuse by clusters of defects or along boundaries. So diffusion in a real film may be many decades faster. The barrier wasn't checked apart from the other terms. In tests, a final mesh 1.6 times as dense moved 9 barriers by 0.01 eV on average (0.4% of their size, and 0.03 eV at most), and 21 vacancies' formation energies by 0.03 eV on average (1.4% of their size, and 0.13 eV at most). Cells of twice the size moved 14 barriers by 0.09 eV on average (3.0% of their size, and 0.39 eV at most), and 12 vacancies' formation energies by 0.07 eV on average (2.3% of their size, and 0.29 eV at most). VASP in our DFT code's place moved 7 barriers by 0.01 eV on average (0.3% of their size, and 0.02 eV at most), and 4 vacancies' formation energies by 0.01 eV on average (0.3% of their size, and 0.02 eV at most). The search can miss a lower path or form. Of 53 routes that a test searched again, twice as hard and with other potentials, 4 ended with a saddle or a resting form over 0.1 eV lower, and 2 with one that much higher, by up to 23% of the barrier. Binding energies are less sure in proportion. The denser mesh moved 7 of them by 0.03 eV on average (9% of their size, and 0.06 eV at most), and the larger cells moved 10 by 0.04 eV (10%, and 0.14 eV at most).", "doubts": ["Some of these results are doubtful; see the notes after them."], "host": {"name": "TaSi₂", "structure": "CrSi₂ type", "space_group": "P6_222 (180)", "r²SCAN lattice constants, Å": [4.777, 4.777, 6.556], "r²SCAN bulk modulus, GPa": 196, "supercell": "162 sites, at least 13.11 Å from their images", "formation energy, eV per atom": {"r²SCAN": -0.46, "PBEsol": -0.58, "RPBE": -0.44, "optB86b-vdW": -0.45}, "r²SCAN mean Bader charges, e": {"Ta": 0.94, "Si": -0.47}, "r²SCAN chemical potentials, in eV from the pure elements'": {"Ta-rich": {"Ta": 0.0, "Si": -0.69}, "Si-rich": {"Ta": -1.38, "Si": 0.0}}}, "values": {"migration barrier, eV": {"r²SCAN": 5.74, "PBEsol": 5.64, "RPBE": 5.38, "optB86b-vdW": 5.44}, "vacancy's formation energy, eV": {"against pure Ta": {"r²SCAN": 3.39, "PBEsol": 3.29, "RPBE": 2.99, "optB86b-vdW": 3.09}, "Ta-rich": {"r²SCAN": 3.39, "PBEsol": 3.29, "RPBE": 2.99, "optB86b-vdW": 3.09}, "Si-rich": {"r²SCAN": 2.01, "PBEsol": 1.54, "RPBE": 1.66, "optB86b-vdW": 1.73}}, "activation energy with equilibrium vacancies, eV": {"Ta-rich": {"r²SCAN": 9.01, "PBEsol": 8.83, "RPBE": 8.27, "optB86b-vdW": 8.43}, "Si-rich": {"r²SCAN": 7.63, "PBEsol": 7.08, "RPBE": 6.94, "optB86b-vdW": 7.07}}, "binding energy of the lowest pair, eV": {"r²SCAN": 0.12, "PBEsol": 0.11, "RPBE": 0.1, "optB86b-vdW": 0.1}, "activation energy at a fixed concentration of vacancies, eV": {"r²SCAN": 5.62, "PBEsol": 5.54, "RPBE": 5.28, "optB86b-vdW": 5.34}, "r²SCAN binding energy of a pair 4.98 Å apart, partly with the quicker settings, eV": -0.03, "the path's highest hop that moves the guest": {"in which": "the guest moves 3.29 Å", "its top over the lowest pair, eV": {"r²SCAN": 4.74, "PBEsol": 4.73, "RPBE": 4.5, "optB86b-vdW": 4.6}}, "directions": "That barrier is for travel along [0 0 1] or any equivalent. A vacancy that goes further than 5.9 Å from the guest wasn't tried, and might open more directions at that barrier.", "migration barrier in all three dimensions (an upper bound), eV": {"r²SCAN": 5.79, "PBEsol": 5.66, "RPBE": 5.38, "optB86b-vdW": 5.48}, "agreement": "r²SCAN, PBEsol, RPBE and optB86b-vdW put the migration barrier from 5.38 to 5.74 eV, a spread of 6% of r²SCAN's value."}, "rates": {"about": "Each is log₁₀ of a rate in s⁻¹, as ν exp(−E/kT) with that functional's energy. ν is 3.7 THz, the frequency in a sine-shaped well of the limiting hop's r²SCAN height, length and mass. That leaves out the entropy and the number of equivalent hops, which can add two or more decades, and an error of 0.1 eV is 0.75 decades at 400 °C.", "one pair's passages over the highest saddle": {"100 °C": {"r²SCAN": -64.9, "PBEsol": -63.6, "RPBE": -60.1, "optB86b-vdW": -61.0}, "400 °C": {"r²SCAN": -30.4, "PBEsol": -29.7, "RPBE": -27.7, "optB86b-vdW": -28.2}, "800 °C": {"r²SCAN": -14.4, "PBEsol": -13.9, "RPBE": -12.7, "optB86b-vdW": -13.0}}}, "the lowest form, in r²SCAN": {"form": "The guest is on a site of Ta, 0.05 Å from its centre. Empty site: Ta (4.6 Å from the guest).", "guest's nearest atoms' distances, Å": {"Si": [2.64, 2.64, 2.65, 2.68, 2.75, 2.76, 2.77, 2.84, 2.85, 2.88], "Ta": [3.22, 3.23, 3.23, 3.28]}, "guest's Bader charge, e": 1.35, "guest's Bader volume, Å³": 12.6, "guest's moment, μB": 0.0, "relaxation volume, Å³": 1.2, "atoms around the guest (x y z from it, Å)": "Si 1.27 -0.68 -2.21; Si -1.24 -0.68 2.23; Si 1.28 0.64 2.23; Si -1.33 0.68 -2.22; Si -2.40 -1.36 0.02; Si 2.44 1.29 0.02; Si 2.43 -1.33 0.01; Si 0.03 2.84 0.01; Si -2.47 1.41 -0.07; Si 0.03 -2.88 0.02; Ta -1.16 2.04 2.21; Ta 1.23 2.05 -2.17; Ta -1.17 -2.08 -2.17; Ta 1.22 -2.09 2.21"}, "the highest saddle, in r²SCAN": {"on a hop in which": "an atom of Ta moves 3.31 Å", "guest's nearest atoms' distances, Å": {"Si": [2.62, 2.63, 2.64, 2.68, 2.75, 2.76, 2.77, 2.81, 2.82, 2.86], "Ta": [3.2, 3.23, 3.26, 3.35]}, "guest's Bader charge, e": 1.3, "guest's Bader volume, Å³": 12.7, "guest's moment, μB": 0.0, "relaxation volume, Å³": 9.4, "atoms around the guest (x y z from it, Å)": "Si 1.39 -0.90 -2.03; Si -1.24 -0.66 2.23; Si 1.29 0.66 2.21; Si -1.62 0.66 -2.03; Si -2.41 -1.32 0.03; Si 2.34 1.46 -0.03; Si 0.10 2.77 -0.09; Si 2.46 -1.36 0.06; Si -2.46 1.36 0.09; Si 0.03 -2.85 0.02; Ta -1.15 -2.04 -2.18; Ta -1.16 2.07 2.20; Ta 1.21 -2.07 2.21; Ta 0.50 1.19 -3.09"}, "path": {"about": "Energies here are r²SCAN's with the quicker settings, over form A, which is the lowest with the final ones. These hops can be repeated without end, and each round advances the guest by 2.19 Å along [0 0 1] on average.", "forms": {"A": {"energy, eV": 0.0, "form": "The guest is on a site of Ta, 0.05 Å from its centre. Empty site: Ta (4.6 Å from the guest)."}, "B": {"energy, eV": 0.06, "form": "The guest is on a site of Ta, 0.03 Å from its centre. Empty site: Ta (4.7 Å from the guest)."}, "C": {"energy, eV": 0.15, "form": "The guest is on a site of Ta, 0.02 Å from its centre. Empty site: Ta (5.0 Å from the guest)."}, "D": {"energy, eV": 0.33, "form": "The guest is on a site of Ta, 0.03 Å from its centre. Empty site: Ta (3.3 Å from the guest)."}}, "hops": [{"from": "A", "to": "B", "in which": "an atom of Ta moves 3.3 Å", "top, eV": 5.63}, {"from": "B", "to": "A", "in which": "an atom of Ta moves 3.3 Å", "top, eV": 5.63}, {"from": "A", "to": "C", "in which": "an atom of Ta moves 3.31 Å", "top, eV": 5.73}, {"from": "C", "to": "D", "in which": "an atom of Ta moves 3.31 Å", "top, eV": 5.77}, {"from": "D", "to": "D", "in which": "the guest moves 3.29 Å", "top, eV": 4.76}, {"from": "D", "to": "C", "in which": "an atom of Ta moves 3.31 Å", "top, eV": 5.77}, {"from": "C", "to": "A", "in which": "an atom of Ta moves 3.31 Å", "top, eV": 5.73}]}, "notes_on_the_results": {"doubts": ["A host atom's hop limits the path, and atoms can take wrong sites well under its top. Cycles with two host atoms on wrong sites weren't tried, so the barrier is an upper bound."]}, "run_times": ["r²SCAN relaxation of the perfect supercell, in our DFT code (162 atoms): 145 s on 16 vCPUs (AMD EPYC).", "r²SCAN single points at the full cutoff, on the fine mesh with a search for lower electronic states, and on the coarse mesh, in our DFT code, 3 runs (161 to 162 atoms): 440 to 575 s each on 32 vCPUs (AMD EPYC).", "single points in PBEsol, RPBE, optB86b-vdW, in our DFT code, 3 runs (161 to 162 atoms): 196 to 568 s each on 8 vCPUs (AMD EPYC, Intel Xeon).", "relaxations of a reference crystal or molecule in each functional, in our DFT code, 8 runs (1 to 9 atoms): 5 to 43 s each on 8 vCPUs (AMD EPYC).", "a search for forms and paths with the learned potential PET-OMat-S 1.0, which only proposes structures (161 atoms): 796 s on 8 vCPUs (Intel Xeon).", "a stretch of the search for the lowest path, which is many r²SCAN relaxations and elastic bands, in our DFT code, 3 runs (161 atoms): 2,244 to 3,569 s each on 16 vCPUs (AMD EPYC, Intel Xeon).", "a search for forms and paths with the learned potential PET-MAD-S 1.6, which only proposes structures (161 atoms): 1,380 s on 8 vCPUs (Intel Xeon).", "a stretch of the search for the lowest path, which is many r²SCAN relaxations and elastic bands, in our DFT code (161 atoms): 456 s on one H100.", "r²SCAN single points at the full cutoff, on the fine mesh with a search for lower electronic states, and on the coarse mesh, in our DFT code, 7 runs (161 atoms): 33 to 42 s each on one H100.", "single points in PBEsol, RPBE, optB86b-vdW, in our DFT code (161 atoms): 46 s on one H100.", "a search for single sites' forms with the learned potential PET-OMat-S 1.0, which only proposes structures, 2 runs (161 to 162 atoms): 86 to 294 s each on 4 vCPUs (AMD EPYC, Intel Xeon).", "r²SCAN relaxations of one site, in our DFT code, 2 runs (161 to 162 atoms): 313 to 478 s each on 8 vCPUs (AMD EPYC, Intel Xeon)."]}